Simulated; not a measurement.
{"formula": "PbBAsO5", "space_group": "P3_1", "property": "electronic permittivity and Born charges", "method": {"name": "HSE06 perturbation theory, with the ions held, on the structure from r²SCAN", "program": "dft", "known_error": "In our tests of HSE06 on 19 crystals without moments, the electronic permittivity was typically 2% from the measured one, and at worst 35% too low."}, "notes": ["The indices and the reflectance, at normal incidence, hold well below the gap and above the vibrations, and the polarisability is by Clausius and Mossotti's relation. A single permittivity is a mean over directions, and the single index and the reflectance follow from the mean electronic permittivity. The principal indices are listed lowest first, and the birefringence is their spread.", "Tensors have x along a and y in the plane of a and b, and a Born tensor is that of the atom at its site's listed position, with a row for each direction of the field. An element's sites are numbered in the structure's order.", "The structure's stability wasn't tested in HSE06.", "The values leave out spin–orbit coupling.", "The remaining notes are on the crystal's structure and ground state.", "The gap in r²SCAN is typically 20 to 30% too narrow, by our tests.", "With spin–orbit coupling a gap in r²SCAN is usually too narrow, so it needn't be nearer the real one than the gap without."], "values": {"electronic_permittivity": 3.54, "refractive_index": 1.88, "principal_refractive_indices": [1.865, 1.865, 1.914], "birefringence": 0.05, "reflectance_below_the_gap": 0.094, "electronic_polarisability_Å3_per_formula_unit": 11.2, "electronic_permittivity_tensor": [[3.48, 0, 0], [0, 3.48, 0], [0, 0, 3.66]], "born_charges_e": [{"site": "Pb", "mean": 3.46, "tensor": [[3.59, 0.37, -0.27], [0.3, 3.32, -0.05], [-0.42, -0.13, 3.46]]}, {"site": "B", "mean": 2.67, "tensor": [[2.67, -0.25, 0.09], [-0.21, 2.73, 0.33], [-0.22, 0.16, 2.61]]}, {"site": "As", "mean": 3.66, "tensor": [[3.24, -0.24, 0.15], [-0.07, 3.57, 0.08], [0.16, 0.02, 4.18]]}, {"site": "O1", "mean": -1.95, "tensor": [[-2.26, 0.07, 0.37], [-0.02, -1.22, 0.26], [0.4, 0.35, -2.36]]}, {"site": "O2", "mean": -2.06, "tensor": [[-2.13, 0.8, 0.18], [0.6, -2.11, -0.07], [0.29, -0.18, -1.92]]}, {"site": "O3", "mean": -1.92, "tensor": [[-1.12, -0.3, -0.15], [-0.35, -2.44, -0.29], [-0.1, -0.21, -2.19]]}, {"site": "O4", "mean": -2.01, "tensor": [[-2.48, 0.18, 0.43], [0.32, -1.79, -0.26], [0.57, -0.2, -1.77]]}, {"site": "O5", "mean": -1.85, "tensor": [[-1.08, 0.26, 0.14], [0.33, -2.49, -0.35], [0.11, -0.33, -2.0]]}]}, "structure": {"cell": {"a": 7.157, "c": 6.932}, "sites": [["Pb", "3a", 0.0029, 0.3994, 0], ["B", "3a", 0.1064, 0.0932, 0.3545], ["As", "3a", 0.0042, 0.4066, 0.4994], ["O", "3a", 0.0533, 0.0079, 0.548], ["O", "3a", 0.1321, 0.3174, 0.3435], ["O", "3a", 0.1634, 0.5879, 0.6609], ["O", "3a", 0.337, 0.1538, 0.3082], ["O", "3a", 0.5326, 0.3954, 0.6831]], "relaxed_in": "r²SCAN", "starting_structure": "a calculated one from the Materials Project"}, "ground_state": {"method": "r²SCAN", "program": "dft", "energy_above_hull_meV_per_atom": 3, "magnetic_order": "none"}, "run_times": {"this_property": ["HSE06 single point (24 atoms, 9 k-points): 43 s on 16 vCPUs (AMD EPYC).", "HSE06 DFPT permittivity and Born charges with their ground state (24 atoms, 9 k-points, further k-points of its own for the field's response): 96 s on 16 vCPUs (Intel Xeon).", "Together these used 37 vCPU-minutes."]}}